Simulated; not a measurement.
{"formula": "C18H24Au2Cl2N8P2", "space_group": "P-1", "property": "band gap under pressure", "method": {"name": "r²SCAN+rVV10, from cells of slightly less and more volume with the shape and atoms relaxed, at 0 K", "program": "dft", "known_error": "In our tests of r²SCAN on nine mostly stiff crystals without moments, the gap's dE/d ln V was on average 1.0 eV from the measured one and its dE/dP 7 meV per GPa, though a soft crystal's error per GPa can be many times that."}, "notes": ["Its molecules, chains or layers are only weakly bound to one another, so the modulus, and any slope per GPa, is rough.", "The slopes leave out spin–orbit coupling, which can change them.", "The remaining notes are on the crystal's structure and ground state.", "In a crystal of molecules, the gap in r²SCAN+rVV10 was typically 35 to 45% narrower than by G₀W₀ in our tests."], "values": {"gap_slope_with_pressure_meV_per_GPa": -167, "gap_slope_with_log_volume_eV": 2.01, "least_direct_gap_slope_with_log_volume_eV": 1.95, "hydrostatic_bulk_modulus_GPa": 12.0}, "structure": {"cell": {"a": 7.582, "b": 9.167, "c": 9.78, "alpha": 107.05, "beta": 104.81, "gamma": 98.67}, "sites": [["Au", "2i", 0.1091, 0.4822, 0.1775], ["C", "2i", 0.0219, 0.9212, 0.998], ["C", "2i", 0.0434, 0.7923, 0.6338], ["C", "2i", 0.2574, 0.2083, 0.2992], ["C", "2i", 0.2638, 0.1736, 0.5127], ["C", "2i", 0.3554, 0.2287, 0.0423], ["C", "2i", 0.3848, 0.7149, 0.0106], ["C", "2i", 0.4047, 0.5239, 0.7745], ["C", "2i", 0.4354, 0.1736, 0.4896], ["C", "2i", 0.4984, 0.1471, 0.8827], ["P", "2i", 0.1725, 0.246, 0.1266], ["N", "2i", 0.1517, 0.1978, 0.3918], ["N", "2i", 0.3366, 0.1133, 0.9162], ["N", "2i", 0.4305, 0.1951, 0.3563], ["N", "2i", 0.477, 0.6633, 0.9097], ["H", "2i", 0.0529, 0.908, 0.1083], ["H", "2i", 0.0615, 0.6903, 0.6673], ["H", "2i", 0.0754, 0.7768, 0.5289], ["H", "2i", 0.1384, 0.8988, 0.7221], ["H", "2i", 0.143, 0.9069, 0.959], ["H", "2i", 0.2123, 0.16, 0.6025], ["H", "2i", 0.2465, 0.6499, 0.997], ["H", "2i", 0.2789, 0.453, 0.7788], ["H", "2i", 0.3725, 0.558, 0.6746], ["H", "2i", 0.4768, 0.9308, 0.2135], ["H", "2i", 0.4386, 0.84, 0.4387], ["H", "2i", 0.5095, 0.4545, 0.7696], ["Cl", "2i", 0.057, 0.7306, 0.2531]], "relaxed_in": "r²SCAN+rVV10", "starting_structure": "a measured one from the Crystallography Open Database"}, "ground_state": {"method": "r²SCAN+rVV10", "program": "dft", "energy_above_hull_meV_per_atom": 250, "band_gap_eV": 3.74, "band_gap_with_spin_orbit_eV": 3.68, "magnetic_order": "none"}, "notes_on_the_results": {"notes": ["With 2% less and more volume (steps of 0.02 in ln V), and the shape and atoms relaxed, the pressure changes by +0.26 and −0.22 GPa, which is a bulk modulus of 12.0 GPa. Each 1% of volume changes a by 0.42%, b by 0.41% and c by 0.10%, and the angles too.", "The r²SCAN+rVV10 gap changes by −42 meV when squeezed and by +38 meV when stretched, so dE/d ln V is 2.01 eV and dE/dP is −166.9 meV per GPa.", "The least direct gap changes by −39 meV when squeezed and by +39 meV when stretched, so its dE/d ln V is 1.95 eV and its dE/dP is −161.6 meV per GPa."]}, "run_times": {"this_property": ["r²SCAN+rVV10 relaxation in a fixed cell, 11 runs (56 atoms, 80 k-points): from 56 s (1 step) to 4.8 min (11 steps) on 16 vCPUs, summing to 26 min.", "r²SCAN+rVV10 single point with band energies, 3 runs (56 atoms, 18 k-points): from 30 s (bands at 66 k-points) to 50 s (bands at 67 k-points) on 16 vCPUs (Intel Xeon), summing to 1.9 min.", "Together these used 7.5 vCPU-hours."]}}